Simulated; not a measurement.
{"material": "amorphous Si₆₂Al₁₉Ba₁₀Y₉ oxynitride with 47% N", "family": "silicate glasses and oxynitrides", "design": {"base": "Si", "second": "Ba", "second_percent": 10, "third": "Al", "third_percent": 19, "fourth": "Y", "fourth_percent": 9, "nitrogen": 47}, "nominal_atomic_percent": {"Al": 7.83, "Ba": 4.12, "N": 27.62, "O": 31.15, "Si": 25.57, "Y": 3.71}, "method": "One cell of this glass, which learned potentials quenched from the melt and DFT then relaxed. One cell's values scatter about the glass's. Springs kept the hot anions from pairing. So fast a quench leaves more disorder than a real glass has, and the composition may really crystallise or unmix. VASP then calculated the cells in r²SCAN+rVV10 at one k-point, without spin. A cell counts as relaxed if no force is over 0.15 eV/Å. A learned potential proposes how the ions follow a strain or a field, and directions in which it slides are pinned. That can leave one cell's modulus a fifth too high. The moduli are Voigt's averages, an upper bound. Neighbours are counted within 1.32 times the cation's usual distance to its three nearest anions, and their means are over the cations. The mean bond length averages each kind of bond's median. The formation energy is from the elements' crystals and molecules, whose runs had their own cutoff and k-meshes, with no correction. The electrons' responses are plain r²SCAN's. The spectrum is of independent electrons on a finer mesh, with the empty bands raised by HSE06's shift. Tauc's line is fitted where α is 30,000 to 200,000 per cm, and no gap is given where it ends well below the cells' lowest transitions. The index is at 633 nm, from ε∞ in a finite field, with that spectrum's dispersion.", "check_against_measurements": {"summary": "Against measurements on dense films and bulk glasses of oxides and oxynitrides, this method's mean error, and its root-mean-square error in a change, were: density 1% low and 5% (45 cases); Young's modulus 18% low and 21% (29 cases); index 1% high and 3% (34 cases); dielectric constant κ 3% low and 37% (76 cases); Tauc gap 13% low and 23% (31 cases, and 1 with no value). Over amorphous materials of all sorts, they were 1% high and 2% for 50 bond lengths, and 1% high and 13% for 53 coordination numbers. No formation energy or thermal conductivity was compared.", "properties": {"density": {"bar": "met", "least_change_taken_as_resolved": "12%"}, "Young's modulus": {"bar": "missed, with an error in a change of 21% (23% among films), against a bar of 11% and 64% for predicting no change", "least_change_taken_as_resolved": "26%"}, "refractive index": {"bar": "missed, with an error in a change of 4.1% among films, against a bar of 3.5% and 19% for predicting no change", "least_change_taken_as_resolved": "7%"}, "dielectric constant κ": {"bar": "missed, with an error in a change of 37% (45% among films), against a bar of 15% and 90% for predicting no change", "least_change_taken_as_resolved": "57%"}, "Tauc gap": {"bar": "missed, with an error in a change of 23%, against a bar of 9% and 39% for predicting no change", "least_change_taken_as_resolved": "26%"}, "mean bond length": {"bar": "missed, with an error in a change of 2.7% among films, against a bar of 2% and 22% for predicting no change", "least_change_taken_as_resolved": "4%"}, "mean coordination number": {"bar": "missed, with an error in a change of 13% (15% among films), against a bar of 10% and 69% for predicting no change", "least_change_taken_as_resolved": "17%"}}}, "atoms_in_the_cell": {"Al": 8, "Ba": 4, "N": 28, "O": 32, "Si": 26, "Y": 4}, "density_g_per_cm3": 3.436, "youngs_modulus_gpa": 126.305, "mean_coordination": 4.571, "mean_bond_length_angstrom": 1.992, "formation_energy_ev_per_atom": -2.243, "static_dielectric_constant": 8.7, "refractive_index": 1.824, "tauc_gap_ev": 5.005, "bulk_modulus_gpa": 98.33, "shear_modulus_gpa": 49.111, "electronic_dielectric_constant": 3.249, "hse06_gap_between_levels_at_gamma_ev": 4.31, "failures": [], "structure_from_the_learned_potential": {"cubic_cell_side_angstrom": 11.018, "positions_angstrom": {"Al": [[7.159, 6.709, 0.53], [7.463, 10.331, 8.708], [1.701, 5.62, 4.611], [6.31, 1.713, 6.654], [5.314, 4.545, 8.215], [10.207, 8.353, 8.076], [9.571, 0.968, 4.845], [10.956, 3.898, 8.703]], "Ba": [[2.5, 2.432, 6.641], [6.488, 4.362, 3.331], [2.846, 7.063, 9.439], [1.492, 8.392, 3.313]], "N": [[8.297, 6.189, 3.972], [1.393, 0.465, 1.99], [9.147, 9.441, 9.261], [10.298, 1.289, 0.335], [6.797, 8.054, 10.275], [6.992, 8.688, 4.165], [4.796, 9.289, 0.761], [1.964, 10.861, 9.877], [1.727, 5.088, 0.417], [9.863, 0.173, 6.492], [9.123, 6.91, 8.555], [9.954, 4.13, 4.323], [1.964, 2.391, 10.908], [10.439, 5.9, 2.066], [10.353, 4.078, 10.526], [3.971, 6.568, 0.812], [6.808, 10.892, 10.373], [7.557, 0.928, 7.803], [5.519, 6.774, 4.893], [4.167, 4.417, 9.91], [8.371, 0.122, 3.6], [0.166, 1.679, 4.267], [0.367, 3.281, 2.018], [2.865, 0.379, 4.243], [5.432, 0.066, 3.666], [8.907, 7.153, 0.285], [10.017, 2.253, 8.663], [4.492, 9.38, 5.577]], "O": [[0.256, 8.351, 0.947], [4.57, 7.376, 7.366], [1.444, 10.675, 7.047], [9.126, 2.43, 6.084], [0.855, 8.786, 8.849], [6.657, 5.634, 8.389], [2.808, 6.529, 5.579], [7.976, 2.459, 10.61], [7.422, 9.719, 1.56], [6.846, 1.964, 2.364], [5.895, 2.974, 7.812], [10.772, 8.644, 6.467], [3.438, 9.408, 8.154], [6.113, 9.57, 7.839], [3.698, 1.715, 8.836], [4.727, 0.991, 6.227], [4.254, 1.107, 0.181], [6.839, 2.052, 4.978], [10.926, 4.261, 6.96], [0.154, 6.461, 4.547], [6.247, 7.158, 1.954], [7.634, 7.295, 6.456], [6.44, 5.077, 0.404], [1.693, 4.192, 8.836], [2.39, 5.97, 3.012], [1.626, 3.894, 4.501], [4.097, 4.274, 1.635], [4.219, 8.37, 3.089], [9.414, 8.54, 2.715], [8.439, 4.865, 6.658], [0.447, 10.266, 4.552], [4.397, 4.881, 6.748]], "Si": [[6.809, 1.016, 3.708], [4.339, 6.356, 6.087], [4.821, 7.85, 1.609], [4.845, 5.046, 0.329], [2.964, 1.187, 10.163], [4.344, 0.013, 4.976], [0.3, 3.255, 3.736], [1.286, 0.522, 3.723], [8.477, 7.918, 9.834], [2.418, 3.921, 10.272], [8.061, 9.456, 3.081], [1.96, 10.002, 8.45], [5.291, 8.451, 4.375], [6.353, 9.474, 0.129], [0.072, 4.652, 0.968], [9.886, 5.764, 3.747], [0.11, 10.177, 6.176], [0.77, 1.832, 1.101], [2.889, 5.463, 1.617], [7.31, 7.137, 4.877], [4.763, 9.019, 7.242], [9.588, 2.532, 10.307], [9.161, 1.391, 7.467], [9.639, 4.004, 6.016], [9.984, 7.492, 1.476], [7.958, 6.15, 7.577]], "Y": [[8.134, 0.814, 1.068], [5.918, 1.815, 9.712], [3.898, 0.037, 2.002], [0.024, 10.141, 10.718]]}}, "structure_relaxed_by_dft": {"cubic_cell_side_angstrom": 11.002, "positions_angstrom": {"Al": [[7.152, 6.699, 0.548], [7.459, 10.32, 8.685], [1.693, 5.621, 4.614], [6.304, 1.718, 6.648], [5.295, 4.538, 8.209], [10.182, 8.337, 8.05], [9.571, 0.958, 4.834], [10.941, 3.902, 8.678]], "Ba": [[2.484, 2.439, 6.635], [6.436, 4.351, 3.344], [2.733, 6.99, 9.371], [1.485, 8.389, 3.291]], "N": [[8.271, 6.17, 3.954], [1.404, 0.465, 1.99], [9.127, 9.422, 9.223], [10.29, 1.287, 0.327], [6.779, 8.029, 10.264], [6.984, 8.674, 4.158], [4.79, 9.298, 0.767], [1.957, 10.845, 9.877], [1.725, 5.089, 0.412], [9.863, 0.16, 6.483], [9.122, 6.883, 8.542], [9.936, 4.121, 4.304], [1.972, 2.387, 10.898], [10.424, 5.887, 2.057], [10.349, 4.071, 10.5], [3.959, 6.571, 0.793], [6.81, 10.875, 10.35], [7.553, 0.93, 7.783], [5.503, 6.766, 4.891], [4.16, 4.417, 9.889], [8.358, 0.127, 3.599], [0.176, 1.682, 4.267], [0.374, 3.279, 2.011], [2.865, 0.399, 4.264], [5.431, 0.052, 3.693], [8.899, 7.15, 0.28], [10.012, 2.256, 8.639], [4.472, 9.358, 5.589]], "O": [[0.28, 8.331, 0.942], [4.565, 7.349, 7.376], [1.461, 10.649, 7.036], [9.133, 2.415, 6.06], [0.844, 8.781, 8.837], [6.646, 5.619, 8.376], [2.789, 6.532, 5.59], [7.967, 2.455, 10.587], [7.417, 9.706, 1.553], [6.804, 1.953, 2.355], [5.884, 2.973, 7.802], [10.783, 8.608, 6.451], [3.442, 9.381, 8.174], [6.112, 9.541, 7.841], [3.679, 1.716, 8.818], [4.728, 0.982, 6.245], [4.261, 1.105, 0.183], [6.82, 2.066, 4.971], [10.911, 4.267, 6.94], [0.142, 6.454, 4.538], [6.229, 7.156, 1.96], [7.636, 7.279, 6.444], [6.438, 5.067, 0.419], [1.695, 4.206, 8.82], [2.39, 5.969, 3.015], [1.633, 3.895, 4.489], [4.088, 4.275, 1.626], [4.199, 8.372, 3.088], [9.416, 8.533, 2.709], [8.41, 4.839, 6.64], [0.449, 10.255, 4.542], [4.369, 4.863, 6.742]], "Si": [[6.796, 1.013, 3.711], [4.327, 6.344, 6.084], [4.806, 7.852, 1.602], [4.843, 5.053, 0.32], [2.963, 1.182, 10.155], [4.331, 0.008, 4.996], [0.307, 3.253, 3.725], [1.295, 0.531, 3.724], [8.455, 7.901, 9.809], [2.42, 3.91, 10.259], [8.053, 9.444, 3.076], [1.966, 9.99, 8.45], [5.28, 8.452, 4.372], [6.339, 9.46, 0.114], [0.078, 4.648, 0.959], [9.861, 5.756, 3.734], [0.124, 10.148, 6.167], [0.777, 1.831, 1.097], [2.881, 5.47, 1.611], [7.295, 7.128, 4.868], [4.758, 8.993, 7.249], [9.58, 2.532, 10.283], [9.155, 1.385, 7.449], [9.622, 3.998, 5.994], [9.977, 7.477, 1.467], [7.952, 6.129, 7.567]], "Y": [[8.114, 0.821, 1.065], [5.913, 1.815, 9.701], [3.909, 0.053, 2.013], [0.016, 10.121, 10.706]]}}, "run_times": ["melt and quench on the learned potential PET-MAD-S 1.6 (with VASP's single points, to correct its pressure), 6 runs (97 to 102 atoms): 5,155 to 8,847 s each on 4 vCPUs (AMD EPYC).", "r²SCAN+rVV10 relaxation in VASP, 6 runs (97 to 102 atoms): 257 to 3,321 s each on 16 vCPUs (AMD EPYC, Intel Xeon).", "r²SCAN response to a field in VASP, 4 runs (97 to 102 atoms): 1,005 to 1,942 s each on 16 vCPUs (AMD EPYC).", "r²SCAN+rVV10 force constants in VASP, 4 runs (97 to 102 atoms): 368 to 614 s each on 16 vCPUs (AMD EPYC).", "r²SCAN+rVV10 elastic constants in VASP, 6 runs (97 to 102 atoms): 789 to 1,074 s each on 16 vCPUs (AMD EPYC).", "HSE06 levels in VASP, 4 runs (97 to 102 atoms): 121 to 178 s each on 16 vCPUs (AMD EPYC, Intel Xeon).", "r²SCAN optical spectrum in VASP, 4 runs (97 to 102 atoms): 350 to 1,069 s each on 16 vCPUs (AMD EPYC, Intel Xeon)."]}